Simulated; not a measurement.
{"formula": "MgFeGa4", "space_group": "Pmma", "property": "orbital make-up of the electronic states", "method": {"name": "r²SCAN, with Löwdin's projections of the states", "program": "our DFT code", "known_error": "In our tests on 61 crystals, our DFT code and VASP agreed within 0.05 eV on a centre and 1 point on a share nine times in ten, but another choice of orbitals often changes a share by 10 to 60% of itself, and typically moves a centre by 0.1 eV, or by 0.3 for an early metal's d and 0.7 for a metal's p."}, "notes": ["Our DFT code projects the states on free atoms' orbitals, made orthogonal by Löwdin's method, and our own script averages over energy, so counts and shares are approximate.", "A shell's centre is the mean energy of the middle 80% of its filled states, over all its element's atoms, and its marks are the means around their 10% and 90% points. Its count includes its share of the bonds, so a formally empty shell has one too.", "Energies are from the Fermi level, and states are counted down to −12 eV, or −17 for Ga 4s and Ga 4p. A shell may have gaps between its marks, so its centre is a mean and needn't be a level. Weight in a distant band can pull a mark far out, and the centre too.", "Densities of states are of both spins, and are converged to about 5%, except beside narrow peaks and in dips. Those at the Fermi level are averaged over about 0.1 eV, so beside a steep edge they take in its tail.", "The rest of the states lies in shells that aren't named, such as most elements' outer s, or in no orbital, as between the atoms. Most metals' empty p shells aren't projected on, so their neighbours' counts and shares take in part of that weight.", "The remaining notes are on the crystal's structure and ground state.", "r²SCAN puts the magnetic metals Cr, Fe and Co too low in energy beside many of their compounds, so one that has been made can seem unstable, most of all where that element is among its competing phases.", "r²SCAN can give a metal moments that are too large, or that the real one lacks, and can choose the wrong order."], "values": {"filled_shells": {"Fe 3d": {"electrons_per_atom": 7.0, "centre_eV": -2.06, "lower_mark_eV": -3.9, "upper_mark_eV": -0.7}, "Ga 4s": {"electrons_per_atom": 1.2, "centre_eV": -6.38, "lower_mark_eV": -10.2, "upper_mark_eV": -2.2}, "Ga 4p": {"electrons_per_atom": 2.3, "centre_eV": -3.9, "lower_mark_eV": -8.8, "upper_mark_eV": -0.9}}, "states_at_the_fermi_level_per_eV_per_atom": 0.24, "mean_states_per_eV_per_atom_in_ranges_from_the_fermi_level": {"−1.5 to 0 eV": 0.52, "−0.3 to 0 eV": 0.26, "0 to 0.3 eV": 0.22, "0 to 1.5 eV": 0.39}, "shares_at_the_fermi_level_percent": {"Ga 4p": 44, "Fe 3d": 41, "Ga 4s": 8, "the rest": 6}, "states_at_the_fermi_level_per_eV_per_atom_of_its_element": {"Fe 3d": 0.58, "Ga 4s": 0.03, "Ga 4p": 0.16}}, "structure": {"cell": {"a": 8.108, "b": 3.459, "c": 6.846}, "sites": [["Mg", "2e", 0.25, 0, 0.4225], ["Fe", "2e", 0.25, 0, 0.8183], ["Ga", "2a", 0, 0, 0], ["Ga", "2f", 0.25, 0.5, 0.0864], ["Ga", "4j", 0.0565, 0.5, 0.6813]], "relaxed_in": "r²SCAN", "starting_structure": "a guess, made by putting other elements into a known structure and scaling its cell"}, "ground_state": {"method": "r²SCAN", "program": "our DFT code", "energy_above_hull_meV_per_atom": 56, "magnetic_order": "antiferromagnetic"}, "notes_on_the_results": {"notes": ["Within 1.5 eV of the Fermi level the density of states, per eV and atom and averaged over about 0.1 eV, is highest (0.81) at −1.00 eV. Within 1.5 eV of the Fermi level it is lowest (0.20) at +0.30 eV."]}, "run_times": {"this_property": ["Our DFT code, r²SCAN single point with density of states (12 atoms, 250 k-points, 1,520-point k-mesh for the density of states, spin-polarised): 2.2 min on 16 vCPUs (AMD EPYC)."]}}